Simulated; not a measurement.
{"fragment": "Mo(PhEt)2", "formula": "MoC16H20", "covered_by": "CN*, 8 in the cell, or 4.6 a nm²", "abbreviations": {"PhEt": "ethylbenzene, C8H10"}, "face": "Mo(110)", "about": "Part of a network of reactions for the thermal atomic layer deposition of Mo on itself. The slab was cut from the crystal at rev-vdW-DF2's lattice (a = 3.149 Å), and is 6.7 Å thick, with its lowest 50% of atoms held. In rev-vdW-DF2's tests of this slab with Cl, CO and an adatom, a finer k-mesh than the energies' moved an energy of adsorption by up to 0.03 eV (1.5%), a wider cell (where the site was the same) by 0.02 eV (0.8%), and more held layers by 0.02 eV (0.9%), where the percentages are of those energies' mean size. ", "method": "Plane-wave PAW DFT in our DFT code. rev-vdW-DF2 made the structures and vibrations, from starts that learned potentials proposed, and r²SCAN+rVV10, optB88-vdW and RPBE are single points on those structures. optB88-vdW is close kin to rev-vdW-DF2, so their agreement shows little. RPBE has no dispersion, so it binds large fragments too weakly, to the slab and to each other. A star marks what is adsorbed. Energies are electronic, with no zero-point energy unless they say so. PET-MAD ran with D3 dispersion. The slab is Mo100, with its lowest 50 atoms held, in a cell of 1.75 nm² by 30 Å, with a dipole correction. Its k-mesh is 2×2 shifted for structures and 3×3 for energies, which are extrapolated from a Gaussian smearing of 0.2 eV. Each energy had a search for lower electronic states. rev-vdW-DF2's also tested for a magnet, and the other methods have spin only where it found one. In a bond or a structure the slab's atoms are marked (s) and the layer's (l), and z is from the slab's highest atom under the layer alone. Atoms count as bonded within 1.22 times the sum of their covalent radii plus 0.1 Å, and hollows of different stacking aren't told apart. Wavenumbers are with the slab held still, so by the reduced mass the stretch of a bond to one of its atoms is too low, by up to about half where that atom is much the lighter. The layer is held still too, so the stretch of a heavy atom's bond to one of its light atoms can be several times too low. The layer's copies are spectators, and whatever the equation names is added to them. Every structure has that same count, which stay whole on the slab but are arranged anew, and its energy is taken against the layer alone, as its own search arranged it, which needn't be the lowest way. What is added can squeeze the spectators into the rest of a small cell, which can cost more than on a wide face at this coverage. Only a metal atom that is added, bare or in a complex, may bond to spectators, and not if one of its ligands is their like. Any other bond to one counts as another species, and so as another step. Whether such a layer would form, or last at a process's temperature, isn't tested here.", "the_layer_alone_in_rev-vdW-DF2": {"copies_by_their_bonds": {"C to 3 Mo; N to 3 Mo": 8}}, "known_errors": ["Against 9 binding energies of H, O and small molecules on Ru, Rh and Ir, derived from measurements, the mean absolute error was 0.33 eV (29% of the mean size) in rev-vdW-DF2, 0.49 (43%) in r²SCAN+rVV10, 0.33 (29%) in optB88-vdW and 0.29 (25%) in RPBE. In rev-vdW-DF2, all of them were too strong. RPBE's error is mostly that of NH₃ and two alkanes, which it binds too weakly or not at all. In rev-vdW-DF2, 7 differences between them of over 0.2 eV (0.61 on average) were 25% off, and 100% had the right sign. So rev-vdW-DF2 missed our pass mark (0.2 eV and 25%, with differences under 50% off and 85% right in sign). Trends between faces are barely tested. No measured case had a halogen, a precursor or a large ligand, or was on Mo or a compound.", "In all 26 whole reactions that were checked against tabulated enthalpies (of metal halides, carbonyls and RuO₄), all four methods put the way from the gaseous precursor to the film too far uphill, by a mean 1.6 to 1.9 eV a molecule (47% to 57% of the mean size). Their spread doesn't show this error, and how it's shared among the steps is unknown.", "That check is of clean faces. Among spectators only two values were checked, water's binding among O on Ru and CO's barrier to burning among O on Rh (with 0.44 of a layer, against the measured 0.5), and the mean absolute error was 0.18 eV (20% of the mean size) in rev-vdW-DF2, 0.33 (37%) in r²SCAN+rVV10, 0.18 (21%) in optB88-vdW and 0.27 (30%) in RPBE. These are too few for a pass.", "A lower arrangement may exist. A fragment that is no step's reactant has seldom had such a start.", "Of 161 random states and tops on covered faces, a search twice as long from another seed found one lower by over 0.1 eV for 29 (18%), by 1.12 eV at most, and only a higher one for 25. It found one for 1 of the 2 that had none.", "In 14 random cases with no spin in the narrower cells, VASP's r²SCAN+rVV10 gave the saddles' heights over their two ends within 0.008 eV of this program's on average (1.0% of their mean size), and 0.04 eV at worst."], "search": "The learned potential PET-MAD relaxed 56 starts, and then 48 changes to the lowest. The starts brought the free molecule down onto the layer or into a hole in it, or took its poses from the clean face, so a lower form may lie behind a barrier. One more had DFT's state on the clean face, held while the spectators settled. Another learned potential relaxed the lowest again. DFT relaxed 7 of the proposed structures. The given state is from one that was taken from the path of a step.", "reaction": "Mo(PhEt)2(g) → Mo(PhEt)2*", "its_energy_eV": {"covered": {"rev-vdW-DF2": -1.8, "r²SCAN+rVV10": -1.96, "optB88-vdW": -1.77, "RPBE": 1.07, "range": "3.03 eV, 184% of their mean size (0.19 eV without RPBE)", "signs": "differ, but only by RPBE's"}, "clean": {"rev-vdW-DF2": -2.2, "r²SCAN+rVV10": -2.51, "optB88-vdW": -2.11, "RPBE": 0.21}}, "rise_from_the_clean_face_eV": {"rev-vdW-DF2": 0.4, "r²SCAN+rVV10": 0.55, "optB88-vdW": 0.34, "RPBE": 0.85, "range": "0.51 eV, 95% of their mean size (0.21 eV without RPBE)", "signs": "agree"}, "in_rev-vdW-DF2": {"bonded": "C to 1 Mo (×2); C to 2 Mo (×2)", "bonded_on_the_clean_face": "C to 1 Mo (×3); C to 3 Mo; C to 2 Mo", "bonds_to_the_slab_Å": {"C28–Mo(s)": [2.42], "C30–Mo(s)": [2.5, 2.52], "C32–Mo(s)": [2.49, 2.51], "C34–Mo(s)": [2.35]}, "own_bonds_Å": {"C2–C6": 1.53, "Mo1–C9": 2.29, "C6–C9": 1.51, "Mo1–C10": 2.27, "C9–C10": 1.44, "Mo1–C12": 2.31, "C10–C12": 1.42, "Mo1–C14": 2.28, "C12–C14": 1.42, "Mo1–C16": 2.27, "C14–C16": 1.43, "Mo1–C18": 2.3, "C9–C18": 1.42, "C16–C18": 1.42, "C20–C24": 1.52, "Mo1–C27": 2.26, "C24–C27": 1.51, "Mo1–C28": 2.28, "C27–C28": 1.46, "Mo1–C30": 2.32, "C28–C30": 1.48, "Mo1–C32": 2.29, "C30–C32": 1.49, "Mo1–C34": 2.24, "C32–C34": 1.47, "Mo1–C36": 2.3, "C27–C36": 1.45, "C34–C36": 1.46}, "bader_charge_e": -0.22, "bader_charges_e": {"Mo1": 1.1, "C2": 0.03, "C6": 0.06, "C9": -0.1, "C10": -0.13, "C12": -0.1, "C14": -0.12, "C16": -0.12, "C18": -0.11, "C20": 0.03, "C24": 0.05, "C27": -0.16, "C28": -0.28, "C30": -0.29, "C32": -0.3, "C34": -0.29, "C36": -0.21}, "work_function_eV": {"the_layer_alone": 5.16, "with_it": 3.9}, "wavenumbers_cm-1": "28 40 45 65 72 83 100 115 132 142 166 176 209 228 248 258 270 297 310 322 327 348 361 372 387 421 429 444 463 487 501 530 557 607 612 687 734 741 745 761 762 787 795 801 836 839 855 870 877 902 916 943 960 963 977 984 1011 1037 1040 1054 1065 1069 1090 1121 1123 1133 1166 1217 1224 1247 1249 1265 1288 1318 1320 1331 1348 1359 1367 1370 1384 1389 1399 1421 1432 1435 1438 1440 1450 1456 1480 2712 2909 2939 2939 2944 2945 3006 3007 3019 3022 3053 3066 3072 3081 3083 3085 3085 3092 3093 3098", "to_the_nearest_spectators_Å": ["H35–C(l) 2.76", "H33–N(l) 2.81", "H31–N(l) 2.85"], "structure_Å": "Mo1 0.00 0.00 3.88; C2 -3.93 -0.90 4.53; H3 -3.98 -1.68 5.30; H4 -3.44 -1.32 3.65; H5 -4.96 -0.66 4.24; C6 -3.22 0.36 5.03; H7 -3.73 0.73 5.94; H8 -3.33 1.17 4.29; C9 -1.75 0.21 5.35; C10 -0.93 1.39 5.42; H11 -1.38 2.36 5.23; C12 0.45 1.29 5.74; H13 1.06 2.20 5.78; C14 1.06 0.02 5.90; H15 2.13 -0.05 6.08; C16 0.26 -1.16 5.82; H17 0.71 -2.14 5.94; C18 -1.14 -1.05 5.58; H19 -1.73 -1.96 5.50; C20 3.54 -1.61 3.60; H21 3.47 -2.48 2.93; H22 4.59 -1.55 3.93; H23 2.91 -1.79 4.48; C24 3.15 -0.31 2.89; H25 3.34 0.56 3.54; H26 3.83 -0.17 2.02; C27 1.71 -0.23 2.42; C28 1.12 1.09 2.22; H29 1.70 1.97 2.49; C30 -0.33 1.25 1.96; H31 -0.76 2.21 2.26; C32 -1.21 0.05 1.93; H33 -2.25 0.15 2.21; C34 -0.58 -1.27 2.14; H35 -1.21 -2.14 2.34; C36 0.86 -1.39 2.27; H37 1.26 -2.38 2.50; Mo(s) 1.00 1.34 -0.19; Mo(s) -1.66 1.31 -0.16; Mo(s) -0.81 -1.22 -0.20; C(l) -1.44 -4.62 1.13; N(l) -4.80 -0.33 1.13; N(l) -1.17 4.80 1.15"}, "run_times": ["a search for a fragment's layers with the learned potential PET-MAD (132 atoms): 2,774 s on 16 vCPUs (Intel Xeon).", "anneals by molecular dynamics, and relaxations with a learned potential, and not DFT (116 atoms): 128 s on one shared H100.", "relaxations with a learned potential, and not DFT, 2 runs (116 to 153 atoms): 1 to 2 s each on one shared H100.", "rev-vdW-DF2 relaxation of a slab in our DFT code, 10 runs (116 to 153 atoms): 127 to 2,639 s each on 16 vCPUs (AMD EPYC, Intel Xeon).", "rev-vdW-DF2 single point on a slab in our DFT code, with a search for lower electronic states, 2 runs (116 atoms): 112 to 878 s each on 16 vCPUs (AMD EPYC, Intel Xeon).", "a search for a fragment's poses with the learned potential PET-MAD (137 atoms): 719 s on 16 vCPUs (AMD EPYC).", "a search for a fragment's poses among spectators with the learned potential PET-MAD (153 atoms): 780 s on 16 vCPUs (AMD EPYC).", "a search for spectators' places around a held fragment with the learned potential PET-MAD (153 atoms): 172 s on 16 vCPUs (AMD EPYC).", "a run of our DFT code that needed more memory, 3 runs (116 to 153 atoms): 311 to 7,059 s each on 16 vCPUs (Intel Xeon).", "rev-vdW-DF2 relaxation of a slab in our DFT code (153 atoms): 1,780 s on 32 vCPUs (Intel Xeon).", "rev-vdW-DF2 single point on a slab in our DFT code, with a search for lower electronic states, 2 runs (116 to 153 atoms): 530 to 954 s each on 32 vCPUs (AMD EPYC, Intel Xeon).", "r²SCAN+rVV10 single point on a slab in our DFT code, with a search for lower electronic states, 2 runs (116 to 153 atoms): 383 to 601 s each on 16 vCPUs (AMD EPYC, Intel Xeon).", "optB88-vdW single point on a slab in our DFT code, with a search for lower electronic states, 2 runs (116 to 153 atoms): 227 to 425 s each on 16 vCPUs (Intel Xeon).", "RPBE single point on a slab in our DFT code, with a search for lower electronic states, 2 runs (116 to 153 atoms): 106 to 134 s each on 16 vCPUs (AMD EPYC).", "rev-vdW-DF2 force constants of an adsorbate by finite differences in our DFT code, 7 runs (153 atoms): 1,373 to 4,150 s each on 16 vCPUs (AMD EPYC, Intel Xeon)."]}